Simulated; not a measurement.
{"formula": "CsGdMo2O8", "space_group": "P2/c", "property": "relaxed structure and formation energy", "method": {"name": "r²SCAN", "program": "dft", "known_error": "On oxides and halides in our tests, it missed measured formation enthalpies by 0.07 eV per atom and volumes by 1% on average. Its competing phases and elements may have used any of our builds. Put on one zero, their energies agreed within 0.13 meV per atom in nine of ten, but about one magnetic run in fifty ended in another state."}, "notes": ["A learned potential took the relaxation's first steps, and DFT finished it. No distortion of lower symmetry was looked for, except any that an order of spins or orbitals brings, so the crystal may be unstable against one.", "The hull is built from a list of measured and predicted phases of these elements, in the same method. Most of those were relaxed by a learned potential and then loosely by DFT, which in a few left the potential's cell as it was.", "In our tests the cohesive energies of 22 transition metals missed by 0.4 eV per atom on average, and a compound carries its elements' errors in proportion.", "A label such as O1 counts that element's sites, in the structure's order.", "The formation energy is relative to bcc Cs, ferromagnetic hcp Gd, bcc Mo and O₂ molecules.", "In a wide-gap oxide of Ti, V, Nb, Ta, Mo or W, the gap in r²SCAN is typically 0 to 15% below the measured edge of absorption, by our tests.", "r²SCAN can choose the wrong magnetic order, or give one to a crystal that really has none."], "caution": "Some of these results are doubtful; see the notes after them.", "structure": {"cell": {"a": 9.663, "b": 5.067, "c": 8.094, "beta": 92.84}, "sites": [["Cs", "2e", 0, 0.0563, 0.25], ["Gd", "2f", 0.5, 0.9986, 0.25], ["Mo", "4g", 0.3044, 0.4792, 0.4881], ["O", "4g", 0.1409, 0.3851, 0.9762], ["O", "4g", 0.3134, 0.2656, 0.6625], ["O", "4g", 0.3138, 0.2624, 0.3162], ["O", "4g", 0.4324, 0.2528, 0.9961]], "relaxed_in": "r²SCAN", "before_relaxation": {"source": "a calculated one from the Materials Project", "space_group": "P2/c", "cell": {"a": 9.762, "b": 5.156, "c": 8.246, "beta": 92.4}, "sites": [["Cs", "2e", 0, 0.015, 0.25], ["Gd", "2f", 0.5, 0.997, 0.25], ["Mo", "4g", 0.3073, 0.4774, 0.4873], ["O", "4g", 0.1426, 0.3859, 0.9749], ["O", "4g", 0.3103, 0.2484, 0.6537], ["O", "4g", 0.3212, 0.2775, 0.3081], ["O", "4g", 0.4345, 0.2518, 0.9917]]}}, "values": {"formation_energy_eV_per_atom": -2.623, "energy_above_hull_meV_per_atom": 0, "cohesive_energy_eV_per_atom": 5.85, "band_gap_eV": 3.97, "gap_is_direct": false, "least_direct_gap_eV": 3.99, "density_g_per_cm3": 5.12, "volume_Å3_per_atom": 16.49, "magnetic_order": "antiferromagnetic", "kind_of_order_is_decided_in_this_method": false, "net_moment_μB_per_formula_unit": 0.0, "dimensions_of_bonding": 3, "is_polar": false, "nearest_neighbours_Å": {"Mo–O": 1.72, "Gd–O": 2.33, "Cs–O": 3.14}, "neighbours": {"Cs": "10 O at 3.14 to 3.60 Å [2 more O at 4.32 Å]", "Gd": "8 O (4 at 2.33, 2 at 2.48 and 2 at 2.49 Å) [GdO₈ square antiprism]", "Mo": "4 O (1 at 1.72, 2 at 1.78 and 1 at 1.84 Å) [MoO₄ tetrahedron, angles 104 to 115°]", "O1": "1 Mo at 1.72 Å and 3 Cs (1 at 3.14, 1 at 3.16 and 1 at 3.60 Å)", "O2 and O3": "1 Mo at 1.78 Å, 1 Gd at 2.33 Å and 1 Cs at 3.23 to 3.54 Å", "O4": "1 Mo at 1.84 Å and 2 Gd at 2.48 and 2.49 Å"}, "shortest_distances_of_other_pairs_Å": {"Gd–Mo": 3.68, "Mo–Mo": 3.78}, "lowest_mixture_of_other_formulas": [{"formula": "Gd2Mo3O12", "space_group": "C2/c", "share_of_atoms": 0.708, "formation_energy_eV_per_atom": -2.701, "structure_is_from": "the Materials Project"}, {"formula": "Cs2MoO4", "space_group": "Pnma", "share_of_atoms": 0.292, "formation_energy_eV_per_atom": -2.291, "structure_is_from": "the Materials Project"}], "energy_above_that_mixture_meV_per_atom": -42}, "measured": ["Measured: volume 16.25 Å³/atom (300 K, diffraction)."], "notes_on_the_results": {"notes": ["The lowest orders that were compared lie within 1 meV per magnetic atom of each other, so in this method the crystal would order only below about 10 K, if at all, unless other pairs of spins couple more strongly.", "Through its 8 O, Gd shares edges with 2 Gd, and corners with 8 Mo. Through its 4 O, Mo shares corners with 4 Gd. That count leaves out Cs.", "Learned potentials relaxed some other structures of this formula and put them higher, and DFT didn't calculate them, so one may still be lower. The nearest is in space group P-3m1, and is estimated to lie about 25 meV per atom higher.", "The relaxed crystal is itself among the listed phases, one from the Materials Project, and the Materials Project or the COD lists a sample in its space group.", "The magnetic order is undecided, since the lowest states are too close to rank with confidence.", "The band gap is indirect, from Γ to the zone-boundary point k = (0.5, 0, 0). The least direct gap lies at the zone-boundary point k = (0.5, 0, 0). Here k is in the reciprocal axes of the conventional cell."]}, "run_times": {"relaxation_and_ground_state": ["The learned potential PET-OMat, first guess at the structure, which DFT may not use (24 atoms): 9 s on 4 vCPUs (AMD EPYC).", "r²SCAN single point, 3 runs (24 atoms, 24 k-points, spin-polarised): from 27 s to 37 s (light settings) on 4 vCPUs (AMD EPYC), summing to 91 s.", "r²SCAN single point, 15 runs (spin-polarised): from 9 s (24 atoms, 32 k-points, light settings) to 33 s (24 atoms, 96 k-points) on 16 vCPUs (AMD EPYC), summing to 4.9 min.", "r²SCAN relaxation (24 atoms, 24 k-points, spin-polarised, 6 steps): 19 s on 16 vCPUs (AMD EPYC).", "r²SCAN single point with band energies, 2 runs (24 atoms, 96 k-points, spin-polarised): 46 s (bands at 20 k-points) and 75 s (bands at 69 k-points) on 16 vCPUs (AMD EPYC).", "Together these used 2.0 vCPU-hours."]}}